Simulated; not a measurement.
{"formula": "C26H36N4O8Zn", "space_group": "P-1", "property": "effective masses", "method": {"name": "r²SCAN+rVV10 without spin–orbit coupling or phonons, as the bare bands' conductivity masses, averaged over each edge's carriers at 300 K", "program": "The DFT code and BoltzTraP2 26.3.1"}, "notes": ["A carrier's mass is the harmonic mean over directions.", "The distance to the next band is the least at one k-point, among the states within 0.1 eV of the edge.", "A density-of-states mass gives the effective density of states at 300 K, and can lie under the conductivity mass where a band isn't parabolic.", "Values are capped at 50 mₑ. A heavier mass is only rough, and the interpolation's noise can make it far too light.", "Coordinates of k are in the reciprocal axes of the conventional cell.", "The remaining notes are on the crystal's structure and ground state.", "The gap in r²SCAN+rVV10 is typically 20 to 30% too narrow, by our tests."], "caution": "Some of these results are doubtful; see the notes after them.", "structure": {"cell": {"a": 8.058, "b": 7.982, "c": 11.141, "alpha": 89.4, "beta": 77.71, "gamma": 67.07}, "sites": [["N", "2i", 0.1067, 0.7274, 0.051], ["N", "2i", 0.2012, 0.5031, 0.6921], ["H", "2i", 0.0553, 0.3673, 0.3627], ["H", "2i", 0.0552, 0.393, 0.6056], ["H", "2i", 0.0954, 0.1966, 0.7894], ["H", "2i", 0.1676, 0.6065, 0.7574], ["H", "2i", 0.2081, 0.0054, 0.6332], ["H", "2i", 0.2321, 0.6557, 0.5381], ["H", "2i", 0.296, 0.2475, 0.1686], ["H", "2i", 0.2968, 0.0248, 0.4083], ["H", "2i", 0.3039, 0.989, 0.0238], ["H", "2i", 0.3207, 0.6297, 0.8976], ["H", "2i", 0.3191, 0.0479, 0.8834], ["H", "2i", 0.3044, 0.3444, 0.4531], ["H", "2i", 0.3376, 0.274, 0.7405], ["H", "2i", 0.3955, 0.7059, 0.6901], ["H", "2i", 0.4489, 0.3141, 0.9655], ["H", "2i", 0.4554, 0.5277, 0.3301], ["H", "2i", 0.487, 0.2549, 0.5292], ["H", "2i", 0.4772, 0.8793, 0.235], ["Zn", "1a", 0, 0, 0], ["C", "2i", 0.0244, 0.6909, 0.1591], ["C", "2i", 0.0251, 0.505, 0.6736], ["C", "2i", 0.0509, 0.0093, 0.373], ["C", "2i", 0.0852, 0.5211, 0.2062], ["C", "2i", 0.1039, 0.0229, 0.2371], ["C", "2i", 0.1164, 0.0046, 0.5749], ["C", "2i", 0.1668, 0.014, 0.4488], ["C", "2i", 0.2414, 0.3825, 0.1358], ["C", "2i", 0.2557, 0.5928, 0.9833], ["C", "2i", 0.3268, 0.4188, 0.0223], ["C", "2i", 0.3171, 0.5385, 0.5819], ["C", "2i", 0.4087, 0.3753, 0.4861], ["C", "2i", 0.4633, 0.5868, 0.6228], ["O", "2i", 0.027, 0.9096, 0.8178], ["O", "2i", 0.2731, 0.9677, 0.1857], ["O", "2i", 0.2814, 0.9698, 0.943], ["O", "2i", 0.3977, 0.144, 0.7557]], "relaxed_in": "r²SCAN+rVV10", "starting_structure": "a measured one from the Crystallography Open Database"}, "values": {"electron_mass_mₑ": 19, "electron_masses_by_direction_mₑ": {"at 13° from b": 9.8, "at 8° from [10−1]": 22, "at 28° from a": "over 50"}, "electron_mass_within_layers_mₑ": 18, "electron_density_of_states_mass_mₑ": 10, "effective_density_of_conduction_states_at_300_K_per_cm3": 8.5e+20, "conduction_bottom_at": "zone-boundary point k = (0, 0, 0.5)", "distance_to_the_next_conduction_band_eV": 0.28, "hole_mass_mₑ": 3.3, "hole_masses_by_direction_mₑ": {"at 5° from c": 1.7, "at 6° from b": 3.2, "normal to the bc plane": "over 50"}, "hole_mass_within_layers_mₑ": 2.5, "hole_density_of_states_mass_mₑ": 5.0, "effective_density_of_valence_states_at_300_K_per_cm3": 2.8e+20, "valence_top_at": "zone-boundary point k = (0.5, 0, 0)", "distance_to_the_next_valence_band_eV": 0.08}, "ground_state": {"method": "r²SCAN+rVV10", "program": "dft", "energy_above_hull_meV_per_atom": 127, "magnetic_order": "none"}, "notes_on_the_results": {"notes": ["Electrons, whose edge lies at the zone-boundary point k = (0, 0, 0.5): 9.78 mₑ at 13° from b, 22.2 at 8° from [10−1] and 78 at 28° from a, with a harmonic mean of 18.7. Within the layers the mass runs from 14.1 mₑ at 4° from [110] to 24.9 at 4° from c, with a harmonic mean of 18.0. Their density-of-states mass, with all bands and valleys, is 10.5 mₑ. At the edge's own wavevector, the next band lies 0.44 eV higher. Among the states within 0.1 eV of the edge, that vertical distance falls to about 0.28 eV.", "Holes, whose edge lies at the zone-boundary point k = (0.5, 0, 0): 1.71 mₑ at 5° from c, 3.22 at 6° from b and 160 normal to the bc plane, with a harmonic mean of 3.33. Within the layers the mass runs from 1.71 mₑ at 3° from c to 4.49 at 11° from [110], with a harmonic mean of 2.48. Their density-of-states mass, with all bands and valleys, is 4.95 mₑ. At the edge's own wavevector, the next band lies 0.26 eV lower. Among the states within 0.1 eV of the edge, that vertical distance falls to about 0.08 eV.", "The remaining notes are on the crystal's structure and ground state.", "Its volume ends 7% smaller than in the measured structure from which it began. The calculation leaves out thermal and zero-point expansion."], "on_the_method": {"known_error": "We have no test on bands as narrow as its electrons' and holes', whose masses depend strongly on the functional, and whose real carriers often hop as small polarons."}}, "run_times": {"this_property": ["r²SCAN+rVV10 single point with band energies, 6 runs (75 atoms, 18 k-points): from 12 s (bands at 1 k-point) to 70 s (bands at 320 k-points) on 16 vCPUs (AMD EPYC), summing to 4.3 min.", "BoltzTraP2, band interpolation and Boltzmann transport (75 atoms, 5 bands, 457 irreducible k-points): 4 s on 4 vCPUs (Intel Xeon).", "Together these used 70 vCPU-minutes."]}}